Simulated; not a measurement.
{"formula": "Ta2WZn", "space_group": "P4/mmm", "property": "relaxed structure and formation energy", "method": {"name": "r²SCAN", "program": "dft", "known_error": "On alloys and other crystals with few anions or none in our tests, it missed measured formation enthalpies by 0.05 eV per atom and volumes by 1.5% on average. Its competing phases and elements may have used any of our builds. Put on one zero, their energies agreed within 0.13 meV per atom in nine of ten, but about one magnetic run in fifty ended in another state."}, "notes": ["A learned potential took the relaxation's first steps, and DFT finished it. No distortion of lower symmetry was looked for, except any that an order of spins or orbitals brings, so the crystal may be unstable against one.", "The values with spin–orbit coupling rest on a further run, with no atom moved. All the others leave it out.", "The hull is built from a list of measured and predicted phases of these elements, in the same method. Most of those were relaxed by a learned potential and then loosely by DFT, which in a few left the potential's cell as it was.", "In our tests the cohesive energies of 22 transition metals missed by 0.4 eV per atom on average, and a compound carries its elements' errors in proportion.", "The states at the Fermi level are averaged over about 0.1 eV.", "The formation energy is relative to bcc Ta, bcc W and hcp Zn.", "Our list of phases has no other structure of this formula, so none was compared."], "structure": {"cell": {"a": 3.277, "c": 6.102}, "sites": [["Ta", "2g", 0, 0, 0.249], ["W", "1c", 0.5, 0.5, 0], ["Zn", "1d", 0.5, 0.5, 0.5]], "relaxed_in": "r²SCAN", "before_relaxation": {"source": "a calculated one from the Alexandria database", "space_group": "P4/mmm", "cell": {"a": 3.298, "c": 6.147}, "sites": [["Ta", "2g", 0, 0, 0.248], ["W", "1c", 0.5, 0.5, 0], ["Zn", "1d", 0.5, 0.5, 0.5]]}}, "values": {"formation_energy_eV_per_atom": -0.048, "energy_above_hull_meV_per_atom": 78, "cohesive_energy_eV_per_atom": 6.39, "band_gap_eV": 0.0, "states_at_fermi_level_per_eV_per_atom": 0.29, "unenhanced_sommerfeld_coefficient_mJ_per_K2_per_mol_of_atoms": 0.68, "density_g_per_cm3": 15.49, "volume_Å3_per_atom": 16.38, "magnetic_order": "none", "formation_energy_with_spin_orbit_eV_per_atom": -0.046, "band_gap_with_spin_orbit_eV": 0.0, "states_at_fermi_level_with_spin_orbit_per_eV_per_atom": 0.35, "dimensions_of_bonding": 3, "is_polar": false, "nearest_neighbours_Å": {"Ta–W": 2.77, "Ta–Zn": 2.78}, "neighbours": {"Ta": "4 W at 2.77 Å, 4 Zn at 2.78 Å and 6 Ta (1 at 3.04, 1 at 3.06 and 4 at 3.28 Å)", "W": "8 Ta at 2.77 Å, 2 Zn at 3.05 Å and 4 W at 3.28 Å", "Zn": "8 Ta at 2.78 Å, 2 W at 3.05 Å and 4 Zn at 3.28 Å"}, "lowest_mixture_of_other_formulas": [{"formula": "TaW", "space_group": "Imma", "share_of_atoms": 0.5, "formation_energy_eV_per_atom": -0.107, "structure_is_from": "OQMD"}, {"formula": "Ta6Zn7", "space_group": "R-3m", "share_of_atoms": 0.325, "formation_energy_eV_per_atom": -0.154, "structure_is_from": "the Materials Project"}, {"formula": "Ta4Zn3", "space_group": "P6/mmm", "share_of_atoms": 0.175, "formation_energy_eV_per_atom": -0.128, "structure_is_from": "Alexandria"}], "energy_above_that_mixture_meV_per_atom": 78}, "notes_on_the_results": {"notes": ["No lower state came from starting with parallel spins.", "It has no gap, as the valence and conduction bands overlap, by at least 0.68 eV.", "With spin–orbit coupling it has no gap, as the valence and conduction bands overlap by at least 0.55 eV. Without it there is none, as they overlap by at least 0.68 eV. The two overlaps come from different k-points, so a change in them needn't all be the coupling's."]}, "run_times": {"relaxation_and_ground_state": ["The learned potential PET-MAD, first guess at the structure, which DFT may not use (4 atoms): 15 s on 4 vCPUs (AMD EPYC).", "r²SCAN single point, 4 runs (4 atoms): from 4 s (128 k-points, spin-polarised) to 8 s (486 k-points, light settings) on 4 vCPUs, summing to 21 s.", "r²SCAN relaxation (4 atoms, 576 k-points, 5 steps): 11 s on 4 vCPUs (Intel Xeon).", "r²SCAN relaxation (4 atoms, 3,150 k-points, 5 steps): 7 s on 16 vCPUs (AMD EPYC).", "r²SCAN single point with band energies, 3 runs (4 atoms, 648 k-points): from 4 s (bands at 40 k-points) to 15 s (bands at 306 k-points) on 4 vCPUs, summing to 31 s.", "r²SCAN single point with band energies (4 atoms, 648 k-points, bands at 934 k-points): 8 s on 16 vCPUs (AMD EPYC).", "r²SCAN single point with density of states (4 atoms, 2,250 k-points): 25 s on 4 vCPUs (Intel Xeon).", "r²SCAN+SOC single point with density of states (4 atoms, 2,250 k-points): 24 s on 16 vCPUs (Intel Xeon).", "r²SCAN+SOC single point with band energies (4 atoms, 2,250 k-points, bands at 14 k-points): 13 s on 16 vCPUs (Intel Xeon).", "Together these used 21 vCPU-minutes."]}}